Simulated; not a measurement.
{"fragment": "C2H5", "formula": "C2H5", "covered_by": "acac*, 3 in the cell, or 1.9 a nm²", "abbreviations": {"acac": "acetylacetonate, C5H7O2"}, "face": "Rh(111)", "about": "Part of a network of reactions for the thermal atomic layer deposition of Rh on itself. The slab was cut from the crystal at rev-vdW-DF2's lattice (a = 3.811 Å), and is 6.6 Å thick, with its lowest 50% of atoms held. In rev-vdW-DF2's tests of this slab with Cl, CO and an adatom, a finer k-mesh than the energies' moved an energy of adsorption by up to 0.01 eV (0.6%), a wider cell (where the site was the same) by 0.04 eV (2.1%), and more held layers by 0.06 eV (3.0%), where the percentages are of those energies' mean size. The clean slab has no moment in rev-vdW-DF2, but r²SCAN+rVV10 has a magnetic state that is 3 meV an atom lower, which isn't used.", "method": "Plane-wave PAW DFT in our DFT code. rev-vdW-DF2 made the structures and vibrations, from starts that learned potentials proposed, and r²SCAN+rVV10, optB88-vdW and RPBE are single points on those structures. optB88-vdW is close kin to rev-vdW-DF2, so their agreement shows little. RPBE has no dispersion, so it binds large fragments too weakly, to the slab and to each other. A star marks what is adsorbed. Energies are electronic, with no zero-point energy unless they say so. PET-MAD ran with D3 dispersion. The slab is Rh100, with its lowest 50 atoms held, in a cell of 1.57 nm² by 25 Å, with a dipole correction. Its k-mesh is 2×2 shifted for structures and 3×3 for energies, which are extrapolated from a Gaussian smearing of 0.2 eV. Each energy had a search for lower electronic states. rev-vdW-DF2's also tested for a magnet, and the other methods have spin only where it found one. In a bond or a structure the slab's atoms are marked (s) and the layer's (l), and z is from the slab's highest atom under the layer alone. Atoms count as bonded within 1.22 times the sum of their covalent radii plus 0.1 Å, and hollows of different stacking aren't told apart. Wavenumbers are with the slab held still, so by the reduced mass the stretch of a bond to one of its atoms is too low, by up to about half where that atom is much the lighter. The layer is held still too, so the stretch of a heavy atom's bond to one of its light atoms can be several times too low. The layer's copies are spectators, and whatever the equation names is added to them. Every structure has that same count, which stay whole on the slab but are arranged anew, and its energy is taken against the layer alone, as its own search arranged it, which needn't be the lowest way. What is added can squeeze the spectators into the rest of a small cell, which can cost more than on a wide face at this coverage. Only a metal atom that is added, bare or in a complex, may bond to spectators, and not if one of its ligands is their like. Any other bond to one counts as another species, and so as another step. Whether such a layer would form, or last at a process's temperature, isn't tested here.", "the_layer_alone_in_rev-vdW-DF2": {"copies_by_their_bonds": {"C to 1 Rh (×3); O to 1 Rh; O to 2 Rh": 3}}, "known_errors": ["Against 9 binding energies of H, O and small molecules on Ru, Rh and Ir, derived from measurements, the mean absolute error was 0.33 eV (29% of the mean size) in rev-vdW-DF2, 0.49 (43%) in r²SCAN+rVV10, 0.33 (29%) in optB88-vdW and 0.29 (25%) in RPBE. In rev-vdW-DF2, all of them were too strong. RPBE's error is mostly that of NH₃ and two alkanes, which it binds too weakly or not at all. In rev-vdW-DF2, 7 differences between them of over 0.2 eV (0.61 on average) were 25% off, and 100% had the right sign. So rev-vdW-DF2 missed our pass mark (0.2 eV and 25%, with differences under 50% off and 85% right in sign). Trends between faces are barely tested. No measured case had a halogen, a precursor or a large ligand, or was on Mo or a compound.", "That check is of clean faces. Among spectators only two values were checked, water's binding among O on Ru and CO's barrier to burning among O on Rh (with 0.44 of a layer, against the measured 0.5), and the mean absolute error was 0.18 eV (20% of the mean size) in rev-vdW-DF2, 0.33 (37%) in r²SCAN+rVV10, 0.18 (21%) in optB88-vdW and 0.27 (30%) in RPBE. These are too few for a pass.", "A lower arrangement may exist. A fragment that is no step's reactant has seldom had such a start.", "Of 161 random states and tops on covered faces, a search twice as long from another seed found one lower by over 0.1 eV for 29 (18%), by 1.12 eV at most, and only a higher one for 25. It found one for 1 of the 2 that had none.", "In 14 random cases with no spin in the narrower cells, VASP's r²SCAN+rVV10 gave the saddles' heights over their two ends within 0.008 eV of this program's on average (1.0% of their mean size), and 0.04 eV at worst."], "search": "The learned potential PET-MAD relaxed 73 starts, and then 32 changes to the lowest. Some were set aside, as it bonded to a spectator (8 starts); a spectator broke up (5 starts); it broke up (2 starts). Another learned potential relaxed the lowest again. DFT relaxed 4 of the proposed structures.", "reaction": "2 CH4(g) → C2H5* + 1.5 H2(g)", "its_energy_eV": {"covered": {"rev-vdW-DF2": 0.9, "r²SCAN+rVV10": 0.9, "optB88-vdW": 0.81, "RPBE": 1.95, "range": "1.14 eV, 100% of their mean size (0.09 eV without RPBE)", "signs": "agree"}, "clean": {"rev-vdW-DF2": 0.95, "r²SCAN+rVV10": 0.95, "optB88-vdW": 0.91, "RPBE": 1.75}}, "rise_from_the_clean_face_eV": {"rev-vdW-DF2": -0.05, "r²SCAN+rVV10": -0.05, "optB88-vdW": -0.1, "RPBE": 0.21, "range": "0.31 eV, 302% of their mean size (0.05 eV without RPBE)", "signs": "differ, but only by RPBE's"}, "in_rev-vdW-DF2": {"bonded": "C to 1 Rh", "bonded_on_the_clean_face": "C to 1 Rh", "bonds_to_the_slab_Å": {"C1–Rh(s)": [2.1]}, "own_bonds_Å": {"C1–H2": 1.1, "C1–H3": 1.1, "C1–C4": 1.52, "C4–H5": 1.1, "C4–H6": 1.11, "C4–H7": 1.1}, "bader_charge_e": -0.08, "bader_charges_e": {"C1": -0.11, "H2": -0.01, "H3": 0.03, "C4": 0.02, "H5": -0.01, "H6": -0.01, "H7": 0.01}, "work_function_eV": {"the_layer_alone": 4.37, "with_it": 4.32}, "wavenumbers_cm-1": "45 100 160 208 242 423 616 865 909 984 1103 1194 1333 1375 1415 1418 2876 2919 2934 2973 3004", "to_the_nearest_spectators_Å": ["H3–O(l) 2.38", "H2–H(l) 2.47", "H7–O(l) 2.51"], "structure_Å": "C1 0.00 0.00 2.04; H2 -0.92 0.56 2.27; H3 0.87 0.64 2.24; C4 0.07 -1.30 2.82; H5 0.93 -1.92 2.50; H6 0.21 -1.08 3.90; H7 -0.84 -1.90 2.70; Rh(s) 0.03 -0.25 -0.05; O(l) 3.07 -0.22 1.91; H(l) -3.37 0.47 2.52; O(l) -2.82 -2.95 1.57"}, "notes": ["Some of the clean face's values are from a cell of another width."], "run_times": ["a search for a fragment's layers with the learned potential PET-MAD (226 atoms): 5,466 s on 16 vCPUs (AMD EPYC).", "anneals by molecular dynamics, and relaxations with a learned potential, and not DFT (142 atoms): 129 s on one shared H100.", "relaxations with a learned potential, and not DFT, 2 runs (142 to 149 atoms): 2 s each on one shared H100.", "rev-vdW-DF2 relaxation of a slab in our DFT code, 8 runs (142 to 149 atoms): 173 to 411 s each on 16 vCPUs (AMD EPYC, Intel Xeon).", "a run of our DFT code that needed more memory (142 atoms): 953 s on 16 vCPUs (AMD EPYC).", "rev-vdW-DF2 single point on a slab in our DFT code, with a search for lower electronic states (142 atoms): 484 s on 32 vCPUs (AMD EPYC).", "a search for a fragment's poses with the learned potential PET-MAD (107 atoms): 349 s on 16 vCPUs (AMD EPYC).", "a search for a fragment's poses among spectators with the learned potential PET-MAD (149 atoms): 831 s on 16 vCPUs (Intel Xeon).", "rev-vdW-DF2 single point on a slab in our DFT code, with a search for lower electronic states, 3 runs (142 to 149 atoms): 87 to 978 s each on 16 vCPUs (AMD EPYC).", "r²SCAN+rVV10 single point on a slab in our DFT code, with a search for lower electronic states, 2 runs (142 to 149 atoms): 516 to 1,145 s each on 16 vCPUs (AMD EPYC, Intel Xeon).", "optB88-vdW single point on a slab in our DFT code, with a search for lower electronic states, 2 runs (142 to 149 atoms): 153 to 240 s each on 16 vCPUs (AMD EPYC, Intel Xeon).", "RPBE single point on a slab in our DFT code, with a search for lower electronic states, 2 runs (142 to 149 atoms): 101 to 143 s each on 16 vCPUs (AMD EPYC).", "rev-vdW-DF2 force constants of an adsorbate by finite differences in our DFT code, 2 runs (149 atoms): 1,965 to 2,648 s each on 16 vCPUs (Intel Xeon)."]}